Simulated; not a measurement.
{"formula": "FeCo", "space_group": "Pm-3m", "property": "dilute substitutional solute", "of": {"solute": "Mo"}, "method": {"name": "r²SCAN supercell, relaxed in a fixed cell and corrected for its strain", "program": "dft", "known_error": "In pure non-magnetic metals, plain r²SCAN missed 22 measured heats of solution by 0.13 eV on average and up to 0.5, 32 changes of volume by 0.6 Å³ and up to 3.8, with transition metals' the worst, and 18 bindings with a vacancy by 0.07 eV and up to 0.2, and all three heats at saturation were 0.3 to 0.7 eV too high; no compound was checked; no magnet was checked in this functional."}, "notes": ["Those differ slightly, which adds to the error of any difference between the runs, and can by itself fail a check.", "One atom of Mo took the place of one of Fe or Co in a ferromagnetic supercell of 64 atoms that repeats every 9.8 Å, and the atoms were relaxed in the fixed cell. Each of two unlike sites was calculated.", "No site between the atoms was calculated. Each relaxation kept its starting symmetry, so a lower form with less would have been missed. Zero-point motion and the entropy of vibrations are left out.", "The remaining notes are on the crystal's structure and ground state.", "r²SCAN can give a metal moments that are too large, or that the real one lacks, and can choose the wrong order."], "structure": {"cell": {"a": 2.838}, "sites": [["Fe", "1a", 0, 0, 0], ["Co", "1b", 0.5, 0.5, 0.5]], "relaxed_in": "r²SCAN", "starting_structure": "a measured one from the Crystallography Open Database"}, "values": {"replaces": "Fe", "heat_of_solution_from_its_element_eV": 1.15, "chemical_potential_of_the_replaced_atom_for_that_heat_from_its_element_eV": -0.43, "heat_of_solution_at_saturation_eV": 1.15, "change_of_volume_Å3_per_solute_atom": 4.1, "solute_moment_μB": 0.3}, "ground_state": {"method": "r²SCAN", "program": "dft", "energy_above_hull_meV_per_atom": 0, "magnetic_order": "ferromagnetic"}, "notes_on_the_results": {"notes": ["Its heat of solution on Fe is 1.15 eV, counted from bcc Mo (space group Im-3m). That is for the growth of the host that favours the solute most, with a chemical potential, counted from the element at 0 K, of −0.43 eV for Fe, in equilibrium with solid Fe₃Co₄ from Alexandria. It would be 1.44 eV on Co, in the growth that favours each. None of the compounds of Mo that were calculated would form first in that growth, so the heat at saturation is the same. The higher that is, the less dissolves.", "Relaxing moves the nearest atoms: 8 Co by 0.04 Å outwards on average; 6 Fe by 0.02 Å outwards on average. By the cell's stress and the host's bulk modulus, each atom of Mo would swell the crystal by 4.1 Å³, or 36% of a mean atom's volume. The Mo has a moment of 0.35 μB, along the host's. It changes the crystal's net moment by −3.37 μB."]}, "run_times": {"this_property": ["Choice of a supercell: 4 s on 16 vCPUs (AMD EPYC).", "r²SCAN single point, 3 runs (2 atoms, 6,912 k-points, spin-polarised): 5 to 9 s each on 4 vCPUs (AMD EPYC), summing to 22 s.", "r²SCAN single point, 4 runs (64 atoms, spin-polarised): from 32 s (3×3×3 k-mesh) to 1.7 min (6×6×6 k-mesh) on 16 vCPUs (AMD EPYC), summing to 4.3 min.", "r²SCAN relaxation in a fixed cell, 4 runs (64 atoms, 3×3×3 k-mesh, spin-polarised): from 35 s (4 steps) to 54 s (5 steps) on 16 vCPUs (AMD EPYC), summing to 2.9 min.", "r²SCAN single point, 2 runs (64 atoms, 3×3×3 k-mesh, spin-polarised): 80 to 83 s each on 16 vCPUs (AMD EPYC).", "Together these used 2.7 vCPU-hours.", "Its runs, timed or not, include those on the perfect crystal, but not any shared ones behind its elements' energies and its competing phases."]}}